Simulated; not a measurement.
{"formula": "Cs2Ag2NpSe4", "space_group": "C2/m", "property": "band gap", "method": {"name": "HSE06, without phonons or spin–orbit coupling", "program": "dft", "known_error": "We have no test on such magnets, and in our tests on four magnetic dioxides of actinides HSE06 missed the measured gap by 0.3 eV on average."}, "notes": ["Whether the gap is direct is judged in the zone of the magnetic cell, which is twice as large as the crystal's primitive cell and folds its bands.", "Spin–orbit coupling, which is left out, splits a partly filled f shell, and may change this gap markedly.", "The remaining notes are on the crystal's structure and ground state.", "A partly filled 5f shell has several states in r²SCAN, and a calculation can end in one that is up to 0.1 eV per atom above the lowest, with another gap and another ranking of the magnetic orders.", "The ground state's moments on neptunium are the spins alone, without the orbital moments that spin–orbit coupling brings. The real moments on neptunium, and their order, may be quite different, or they may vanish.", "r²SCAN puts the filled 5f levels of neptunium too high and the empty ones too low, so the real gap may be much wider than r²SCAN's.", "r²SCAN+rVV10 can choose the wrong magnetic order, or give one to a crystal that really has none."], "structure": {"cell": {"a": 15.562, "b": 4.276, "c": 8.418, "beta": 108.74}, "sites": [["Cs", "4i", 0.1357, 0, 0.5681], ["Ag", "4i", 0.318, 0, 0.0189], ["Np", "2a", 0, 0, 0], ["Se", "4i", 0.1885, 0, 0.1784], ["Se", "4i", 0.487, 0, 0.223]], "relaxed_in": "r²SCAN+rVV10", "starting_structure": "a calculated one from the Alexandria database"}, "values": {"band_gap_eV": 1.43, "gap_type": "indirect", "least_direct_gap_eV": 1.57, "band_gap_with_spin_orbit_eV": null}, "ground_state": {"method": "r²SCAN+rVV10", "program": "dft", "energy_above_hull_meV_per_atom": 0, "band_gap_eV": 0.76, "band_gap_with_spin_orbit_eV": 0.69, "magnetic_order": "antiferromagnetic"}, "notes_on_the_results": {"notes": ["HSE06 with spin–orbit coupling isn't set up here for magnets. The change that the coupling makes in r²SCAN+rVV10 would leave a gap of 1.36 eV, but what it does to this partly filled shell there needn't hold in HSE06."]}, "run_times": {"this_property": ["HSE06 single point with band energies (18 atoms, 18 k-points, bands at 10 k-points, spin-polarised): 29 min on 32 vCPUs (Intel Xeon).", "PBEsol+U single point, 2 runs (18 atoms, 8 k-points, spin-polarised): 34 s to 24 min each on 4 vCPUs (Intel Xeon).", "PBEsol+U search for the lowest filling of the orbitals (18 atoms, 8 k-points, spin-polarised, light settings): 8.8 min on 4 vCPUs (Intel Xeon).", "HSE06 single point with band energies, with its SCF unconverged, 2 runs (18 atoms, 18 k-points, bands at 10 k-points, spin-polarised): 5.6 to 10 min each on 32 vCPUs (Intel Xeon).", "Together these used 26 vCPU-hours."]}}